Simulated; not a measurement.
{"formula": "MnInCrSe3", "space_group": "Cmcm", "property": "magnetocrystalline anisotropy and orbital moments", "method": {"name": "r²SCAN with spin–orbit coupling, in the projected form, by second variation, summed by tetrahedra, without the spins' canting", "program": "dft", "known_error": "On 20 ferromagnetic metals in our tests, given their measured structures and orders, it had the measured easy direction for 16 and the anisotropy constant within a factor of two for 10, but another order can reverse its sign. r²SCAN has no unique form for spins that can tilt. On 60 random magnets with small cells, in the DFT code but with smearing, older PAW data and coarser k-meshes, the spin–orbit part in its multicollinear form, which we trust less, differed from the projected form's by a median of 21%, and had the other sign for 6."}, "notes": ["In the calculated order, spins are opposed in all of the Cr–Mn pairs at 3.40 Å and in none of the Cr–Cr pairs at 3.81 Å. The real crystal's pattern can be another.", "The anisotropy is for 0 K, and includes the dipolar energy. We haven't tested the orbital moments against measurements.", "An element's sites are numbered as they come in the structure.", "The remaining notes are on the crystal's structure and ground state.", "Without a U, r²SCAN can turn an insulating sulfide or selenide with moments into a metal, as r²SCAN did GaV₄S₈ in our tests, though most such metals had no gap in HSE06 either.", "r²SCAN can give a metal moments that are too large, or that the real one lacks, and can choose the wrong order."], "caution": "The crystal's structure or ground state is in some doubt; see the notes after the results.", "values": {"anisotropy_constant_MJ_per_m3": 0.38, "anisotropy_energy_meV_per_magnetic_atom": 0.16, "easy_axis": "a", "hard_axis": "c", "direction_is_clear_of_the_k_point_error": true, "spin_magnetisation_T": 0.13, "orbital_moments_μB": {"spins along a": {"Mn": 0.022, "Cr": -0.002, "Se1": 0.001}, "spins along b": {"Mn": 0.02, "Cr": 0.001, "Se1": 0.004}}}, "structure": {"cell": {"a": 3.807, "b": 13.265, "c": 10.376}, "sites": [["Mn", "4c", 0, 0.4179, 0.25], ["In", "4c", 0, 0.7264, 0.25], ["Cr", "4a", 0, 0, 0], ["Se", "4c", 0, 0.0472, 0.25], ["Se", "8f", 0, 0.37, 0.0221]], "relaxed_in": "r²SCAN", "starting_structure": "a calculated one from the Open Quantum Materials Database"}, "ground_state": {"method": "r²SCAN", "program": "dft", "energy_above_hull_meV_per_atom": 105, "magnetic_order": "ferrimagnetic"}, "notes_on_the_results": {"notes": ["Spin–orbit coupling is added to the collinear state by second variation. In r²SCAN the spin moments within atomic spheres are Mn 3.99, Cr −3.06, Se1 0.10, Se2 0.08 μB. The magnetic atoms are taken to be those of Mn and Cr.", "The easiest direction is a. Spins along b cost 0.157 meV per magnetic atom more, and along c, the hardest, 0.220. The barrier between the first two is K = 0.384 MJ/m³, to within about 0.024 from the k-points and how they are summed.", "In meV per magnetic atom, the energy along b less that along a is made of +0.143 from spin–orbit coupling in second variation with smearing, +0.004 from removing the smearing and +0.010 from the dipolar fields between the atoms (without a sample's shape). Half the change in each element's spin–orbit energy is Mn −0.013, In −0.006, Cr −0.008, Se +0.159. That splits what two elements cause together equally between them, and would add up to the first part if second order were exact.", "Orbital moments are means over a site's atoms, projected on orthogonalised (Löwdin) atomic orbitals, in second variation, and positive where parallel to the atom's spin.", "The anisotropy field 2|K|/M would be 7.5 T and the hardness 5.42, but no field, magnetic hardness or energy product is given as a value where μ₀M is under 0.2 T.", "The dipolar part is summed over the spin density of the run without spin–orbit coupling. It leaves out each atom's field on itself, taking an atom to be all the points that lie nearest to it. With touching spheres as the atoms, it would be +0.009 meV per magnetic atom, in place of +0.010.", "In its projected form, r²SCAN sees the spin density only along the direction that is being tested, so a tilt of the spins away from that direction has no exchange field. Symmetry lets the spins cant when they lie along some of these directions. The projected form leaves out the energy of that canting, which can exceed the whole anisotropy, and reverse its sign.", "The finest k-mesh has 1,536 points. The directions' energies are summed on it by tetrahedra, which have no smearing but converge more slowly with the k-mesh. The density, the spin and orbital moments and the elements' shares have a Gaussian smearing of 0.1 eV. The PAW data and the cutoff, of 528 eV, are the defaults of the DFT code.", "The remaining notes are on the crystal's structure and ground state.", "The crystal's relaxation moved far from the starting structure."]}, "run_times": {"this_property": ["r²SCAN single point (12 atoms, 192 k-points, spin-polarised): 31 s on 8 vCPUs (Intel Xeon).", "NumPy and SciPy, dipolar sum over the spin density: 6 s on 8 vCPUs (Intel Xeon).", "r²SCAN single point with force-theorem magnetic anisotropy, continued from the converged state, 2 runs (12 atoms, 192 k-points, spin-polarised): 69 s and 3.4 min (1,536-point k-mesh for the non-self-consistent bands) on 8 vCPUs (Intel Xeon).", "Together these used 41 vCPU-minutes."]}}